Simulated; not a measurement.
{"formula": "YMgSn", "space_group": "Pnma", "property": "magnetic ground state among collinear orders", "method": {"name": "r²SCAN", "program": "dft", "known_error": "On metals with no moment on V to Ni or in an f shell in our tests, it told rightly whether a magnet has a net moment or is an antiferromagnet in 4 of 7, gave moments to 7 of 18 that have no magnetic order, and made weak magnets' moments several times too large. Its competing phases and elements may have used any of our builds. Put on one zero, their energies agreed within 0.13 meV per atom in nine of ten, but about one magnetic run in fifty ended in another state."}, "notes": ["The moments are spins alone, and a site's is that within a sphere whose radius is about 0.4 of its atom's shortest bond.", "The values with spin–orbit coupling rest on a further run, with no atom moved and the spins started along c. All the others leave it out.", "The polarisation is averaged over about 0.1 eV."], "caution": "Some of these results are doubtful; see the notes after them.", "values": {"magnetic_order": "ferromagnetic", "kind_of_order_is_decided_in_this_method": true, "net_moment_μB_per_formula_unit": 0.58, "magnetisation_T": 0.089, "site_moments_μB": {"Y": 0.22, "Mg": 0.03, "Sn": -0.04}, "spin_polarisation_at_fermi_level_percent": 0, "with_spin_orbit": {"sizes_of_spin_moments_μB": {"Y": 0.22}, "net_spin_moment_μB_per_formula_unit": 0.58}, "without_it_on_the_same_k_points": {"sizes_of_spin_moments_μB": {"Y": 0.22}, "net_spin_moment_μB_per_formula_unit": 0.58}, "list_of_orders": [{"order": "parallel spins", "energy_meV_per_magnetic_atom": 0}, {"order": "no moments", "energy_meV_per_magnetic_atom": 18.3}]}, "structure": {"cell": {"a": 7.529, "b": 4.486, "c": 9.02}, "sites": [["Y", "4c", 0.0295, 0.25, 0.1746], ["Mg", "4c", 0.1468, 0.25, 0.5623], ["Sn", "4c", 0.2631, 0.25, 0.8752]], "relaxed_in": "r²SCAN", "starting_structure": "a calculated one from the Open Quantum Materials Database"}, "ground_state": {"method": "r²SCAN", "program": "dft", "energy_above_hull_meV_per_atom": 41}, "notes_on_the_results": {"notes": ["By their coarse meshes of k-points, the list's energies can be several meV off.", "The crystal lies 41 meV per atom above another structure of this formula, one built by analogy with a form of TbMgSn, in space group I4/mmm.", "DFT often gives a metal weak moments that the real one lacks, so this one's may not be real.", "This is the lowest state found from 11 collinear starts. The list's distances and energies, per Y, are from rougher runs with fewer k-points, on the structure relaxed from parallel spins. With the two compared states relaxed and with the full k-points, the best other state lies 11.4 meV per Y higher."]}}